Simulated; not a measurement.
{"formula": "CdSe", "space_group": "P6_3mc", "property": "the electronic and static permittivities, Born charges and optical vibrations at Γ", "method": {"name": "a repeat of the dielectric response, starting from the crystal as relaxed in r²SCAN+rVV10", "program": "VASP 6.6.1", "run_in": "r²SCAN+rVV10", "the_first_calculation_was_run_in": "r²SCAN+rVV10", "as_run": ["VASP calculated the response to a field from finite fields, and the vibrations at Γ from displacements in r²SCAN+rVV10, for the crystal as our DFT code relaxed it."], "by_quantity": ["birefringence: r²SCAN+rVV10, of the electrons alone, at long wavelengths; in size", "refractive index: r²SCAN+rVV10, of the electrons alone, at long wavelengths"], "the_first_calculation_in_general": "Perturbation theory gives the electronic permittivity and, except in most magnets, the Born charges. Where it can't take the ground state's functional, another stands in. Harmonic vibrations give the ions' part. Against measurements, r²SCAN's electronic permittivity was typically 5% off (HSE06's 2%), at worst 31% high or 66% low, and the top frequency 3%. Across 120 crystals, r²SCAN's static permittivity was typically 4% off below 20, and 21% above. Our DFT code gives the electrons' response and force constants. A repeat uses VASP. Our own scripts take slopes where runs give only forces or Berry phases, impose symmetry and sum rules, find the modes, and apply Gonze and Lee's formulas.", "caveats": ["VASP's response to a field is on a fixed k-mesh, and unlike our DFT code's has no test of its own error."]}, "notes": ["VASP calculated the response to a field from finite fields, and the vibrations at Γ from displacements in r²SCAN+rVV10, for the crystal as our DFT code relaxed it.", "VASP's response to a field is on a fixed k-mesh, and unlike our DFT code's has no test of its own error. We set its finite fields up to 2.5 times as strong as those from which VASP warns of tunnelling."], "structure": {"cell": {"a": 4.317, "c": 7.041}, "sites": [["Cd", "2b", "1/3", "2/3", 0], ["Se", "2b", "1/3", "2/3", 0.3759]], "relaxed_in": "r²SCAN+rVV10", "starting_structure": "a measured one from the Crystallography Open Database"}, "values": {"electronic_permittivity": 6.42, "static_permittivity": 9.7, "refractive_index": 2.534, "birefringence": 0.034, "lowest_optical_vibration_at_Γ_in_cm⁻¹": 32, "highest_vibration_at_Γ_without_the_longitudinal_shift_in_cm⁻¹": 188, "highest_vibration_at_Γ_with_the_longitudinal_shift_in_cm⁻¹": 206}, "notes_on_the_results": {"notes": ["Electronic permittivity ε∞, with the ions held: 6.36 in the plane of a and b and 6.53 along c, with a mean of 6.42. Well below the gap and above the vibrations, the mean gives a refractive index of 2.534, and the birefringence is 0.034, with the higher index for a field along c.", "Born charges in e, as means over directions: Cd +2.21, Se −2.21. For a shift and a field along c they are +2.27 and −2.27.", "Static permittivity, with the ions free and the cell held: 9.45 in the plane of a and b and 10.1 along c, with a mean of 9.66. Of the 3.24 that the ions add to the mean, 2.06 comes from the vibration at 169 cm⁻¹ (kinetic energy 59% Se and 41% Cd) and 1.18 from that at 165 cm⁻¹ (59% Se and 41% Cd). The polar vibrations' mean frequency, weighted by what each adds and taken over inverse squares, is 168 cm⁻¹.", "Optical vibrations at Γ, without the longitudinal shift, in cm⁻¹: 32 (×2), 123, 165*, 169* (×2), 173 (×2), 188. Those marked * are infrared-active. The lowest one's kinetic energy is 65% Cd and 35% Se, and the highest one's 85% Se and 15% Cd. With the field that a long polar wave brings, the highest frequency in any direction is 206 cm⁻¹, and that vibration's kinetic energy is 59% Se and 41% Cd."]}, "run_times": {"this_calculation": ["VASP, r²SCAN+rVV10 finite-field permittivity and Born charges with their ground state (4 atoms, 245 k-points): 53 min on 16 vCPUs (AMD EPYC).", "VASP, r²SCAN+rVV10 forces in one displaced cell for Γ phonons, 4 runs (4 atoms, 245 k-points): 63 to 82 s each on 16 vCPUs, summing to 5.0 min.", "Together these used 15 vCPU-hours."]}}